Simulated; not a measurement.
{"formula": "MgZnIn2", "space_group": "R-3m", "property": "optical response and colour of a metal", "method": {"name": "r²SCAN", "program": "dft", "known_error": "In our tests on 21 metals, its reflectance near 633 nm missed the measured one by 4 percentage points in the median, but by 19 to 28 in copper, TiN and AuAl₂, and in an earlier test by 38 in VN."}, "notes": ["The spectrum is that of independent particles, without local fields or spin–orbit coupling. The free electrons' damping isn't calculated, but taken as 0.1 eV. The transitions between bands are smeared by 0.1 eV, and their lifetimes, which would smooth peaks and dips, are left out.", "A reflectance is a flat surface's at normal incidence, and the colour is that of its mirror reflection in daylight. They and ε are means over polarisations. The film is free-standing and has that mean ε, and the sunlight is AM1.5G. The sphere is far smaller than the wavelength, and a value for a range is a mean over photon energy.", "The lowest plasmon is taken as the first energy at which ε₁ rises through zero with an ε₂ under 2, or under 5 if that zero is sharp. The strongest peak of energy loss can lie far higher. Over 8 eV ε₁ often grazes zero, so the plasmon can be many eV wide, and another zero could have counted. Its energy hasn't been tested against measurement."], "values": {"unscreened_plasma_energy_of_free_electrons_eV": 8.05, "least_unscreened_plasma_energy_over_polarisations_eV": 6.13, "polarisation_of_plasmon_and_onset": "across c", "lowest_plasmon_eV": 11.43, "interband_onset_eV": null, "reflectance_percent": {"450 nm": 86, "550 nm": 84, "633 nm": 83, "650 nm": 83}, "permittivity_at_633_nm": {"ε1": -34, "ε2": 30}, "interband_ε2": {"0.5 eV": 98, "0.75 eV": 69, "1 eV": 57, "1.25 eV": 42, "1.5 eV": 36, "2 eV": 28, "3 eV": 7.0, "5 eV": 1.2}, "plasmonic_quality_−ε1/ε2_at_633_nm": 1.1, "colour_CIELAB": {"L*": 94, "a*": 0, "b*": -1, "C*": 1}, "sunlight_absorbed_by_an_opaque_piece_percent": 16, "daylight_through_a_10_nm_film_percent": 11, "width_of_hyperbolic_range_eV": 0.0, "absorption_of_a_small_sphere_in_water_um2_per_um3": {"400 to 700 nm": 4.8, "700 to 1350 nm": 1.8}, "mean_interband_ε2_from_800_to_2500_nm": 57}, "structure": {"cell": {"a": 3.371, "c": 26.747}, "sites": [["Mg", "3a", 0, 0, 0], ["Zn", "3b", 0, 0, 0.5], ["In", "6c", 0, 0, 0.2447]], "relaxed_in": "r²SCAN", "starting_structure": "a calculated one from the Alexandria database"}, "ground_state": {"method": "r²SCAN", "program": "dft", "energy_above_hull_meV_per_atom": 101, "magnetic_order": "none"}, "notes_on_the_results": {"notes": ["The free electrons' plasma energy is 8.05 eV (8.9 across c and 6.1 along c). The plasmon is given for light polarised across c, where the crystal conducts best. With the transitions between bands, the lowest plasmon lies at 11.43 eV, where that polarisation's ε₁ rises through zero and ε₂, with the free electrons' part, is 0.19.", "For light polarised across c, the ε₂ of the transitions between bands is already over 1 at 0.3 eV, the lowest energy that is looked at, so no onset is given. A clear window, in which it stays under 1 just above the plasmon, is looked for only where the plasmon lies under 5 eV.", "At 633 nm, depending on the polarisation, it reflects 86% across c and 78% along c, a contrast of 9 points by the unrounded values.", "The absorption of a small sphere of it in water has no strong, clear peak between 0.5 and 5 eV, but rises to 92 μm² per μm³ by 5 eV. The sphere's plasmon needs ε₁ near −3.5 and a small ε₂.", "From 1.30 eV to 1.69 eV, ε₁ is negative for one polarisation and positive for another. But to count as hyperbolic it has to be larger in size than ε₂ in both, and no such range is 0.05 eV wide. Within that stretch it comes nearest at 1.48 eV, where ε is −56 + 34i across c and 19 + 44i along c."]}, "run_times": {"this_property": ["r²SCAN single point with independent-particle optics (4 atoms, 784 k-points, 53 bands, k·p interpolation between the k-points): 43 s on 4 vCPUs (AMD EPYC)."]}}